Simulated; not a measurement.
{"property": "capture of carriers at a defect's level", "host": "bixbyite Sc₂O₃", "formula": "Sc2O3", "space_group": "Ia-3", "defect": "F on a site of O", "symbol": "F_O", "level": "(0/-1)", "series": ["Capture at the levels of F_O in bixbyite Sc₂O₃", "Capture at the (0/-1) level of F_O in bixbyite Sc₂O₃, alone and with a neighbouring defect", "Capture at the (0/-1) level of defects on a site of O in bixbyite Sc₂O₃", "Capture at the (0/-1) level of F on an anion's site, in several hosts"], "method": "Every value is calculated by DFT, and not measured, in our plane-wave PAW DFT code. Each is under its method's name: the screened hybrid HSE06; DD-r²SCAN, which is r²SCAN with a share of 1/ε∞ = 0.235 of unscreened exact exchange; the middle-range hybrid HISS; or plain r²SCAN, whose gap is too narrow. The cell has 160 sites, on r²SCAN's lattice, with one mean-value k-point and smooth cutoffs centred on 510 eV (HSE06 and HISS) and 570 eV (DD-r²SCAN and r²SCAN). Each charge's start came from a search of many sites, shapes and spins in r²SCAN and HSE06, on an earlier build. HSE06 relaxed those starts. To find two states that a downhill path joins, one charge's structure is then given the other charge and relaxed. Each method relaxed both states at those spins, and followed each along the line through the minima, with closed shells kept unpolarised. Lower electronic states were searched for at both minima's structures, and not at the other points. The points take a looser SCF tolerance than the default, which moved a test's energy by under 0.2 meV. Where the carrier leaves its orbital on the defect, the difference of the two curves is extended as a straight line. Levels have Kumagai and Oba's correction (Phys. Rev. B 89, 195205), and count from that method's own band edges. The ions beyond the cell are added, as a second vibration that a point charge displaces, to the relaxation energies, Huang–Rhys factors, light, barriers and cross-sections. Cross-sections follow Alkauskas, Yan and Van de Walle (Phys. Rev. B 90, 075202), on each method's anharmonic curves. All take HSE06's electron–phonon coupling with the bands within 26 meV of the edge, uncorrected for the cell's charge, and a point charge's Sommerfeld factor at HSE06's harmonic mean mass. That analysis is by our own code. There is no spin–orbit coupling, dispersion term, vibrational entropy or narrowing of the gap by vibrations.", "lab_check": {"result": "This kind missed most of the marks that were set before it was compared with measurements. Only its levels passed. The figures are HSE06's, mostly for Si, Ge and GaN, and no gate oxide or silicon nitride was checked.", "levels": "Passed in HSE06 and DD-r²SCAN, and missed in the other two. 55 of 57 were found, and missed by 0.13 eV on average (10% of the gap), and by up to 0.67. DD-r²SCAN's missed by 0.13, HISS's by 0.18 and r²SCAN's by 0.28. Differences within a host missed by 0.14 eV, which is 90% of their mean size, though those over 0.2 eV had the right sign in 93% of pairs. The only three in oxides (Ga₂O₃ and ZnO) were all about 0.4 eV too shallow (34 to 71% of their depth). HSE06's gaps of GaN and AlN are 8% too narrow, and the other hybrids' 5 to 16% too wide. Oxides' gaps may be further off.", "relaxation_energies": "Missed. 20 were too large by 0.17 eV on average (53% of the measured mean), as an offset and not a factor, and the other hybrids' were larger still. In GaN about 0.07 eV of that comes from how the measured ones are defined. Changes within a host were good to 28%, and those over 0.1 eV had the right sign in 96% of pairs. Ten phonon energies were 37% too low, largely as they leave out the ions beyond the cell.", "light": "Missed. All 16 energies were too low, by 0.45 eV on average (17%; DD-r²SCAN's missed by 12% and HISS's by 11%) and by up to 1.3 in ZnO, though changes over 0.2 eV within a host all had the right sign. Ten widths in GaN were within 11% on average, but their order was unreliable.", "cross_sections": "Missed badly. 30 of 44 got a value. The 16 that release under three times their relaxation energy were off by a median factor of 10, and by up to 10⁵. The other 14 were off by a median factor of about 6,000, and by up to 10¹⁰ or more, nearly all too low, as were all 7 at attractive centres.", "barriers": "Missed. The cross-sections' own had a value for only 11, which missed by 0.02 eV on average, or as much as their size. Of the 16 classical barriers on the curves, 8 were under 0.1 eV, and the rest were 0.12 to 2.3 eV. So a high barrier or a small cross-section here doesn't show that the real capture is slow."}, "known_error": "A random sample, of 69 levels of 25 defects, was repeated in HSE06 in a cell about twice as large, at one k-point. In gaps over 2 eV the levels moved by 0.3% of the gap on average, the relaxation energies by 1.5% of their mean and the barriers by 5% of theirs. In narrower gaps those were 1.3%, 7% and 27%, the last mostly in a few cases. Cross-sections typically moved under twofold, but at worst by over 10⁵ (in Ge). By the later, fuller set of those repeats, about one in nine distances between the minima, and one in seven Huang–Rhys factors, moved by 10% or more. Searching 26 crossings in all coordinates changed their barriers by about 20% of their mean, and lowered 5 by over 0.1 eV. In a small cell, VASP's HSE06 repeated 172 sums of the two relaxation energies to 0.3% of their mean in the wider gaps, and to 0.5% in the narrower. In one more it ended in another electronic state, and was 55% higher. A barrier that rests on an extended curve is rough. Searching 61 defects again, with three times the random moves, found a lower state at 7 of their 183 stable charges (4%).", "definitions": "Q is the mass-weighted distance along the straight line from the higher charge's minimum (x = 0) to the lower's (x = 1). A charge's relaxation energy is its energy at the other's structure above its own minimum. Its phonon energy is from the cell's curvature along Q about that minimum, and its Huang–Rhys factor counts the phonons in its relaxation. A barrier on the curves is the least classical energy at which the two states meet, with the carrier at its band's edge. Tunnelling or a crossing off the line can make a real activation energy far lower, and a repulsive centre's field adds to it. Marcus's is (released − λ)²/4λ, for the mean relaxation energy λ, where the two are within twofold. A capture is inverted if it releases more than the final charge's relaxation energy. Light's energies are vertical ones, between the level and that band's edge. They're given where they lie in the gap and both charges keep the carrier on the defect, and don't show that it glows. A width is at half height, for a Gaussian. It takes one vibration along the line for all those in the cell, and so is narrower than they would give wherever soft and stiff ones both take part. A cross-section is for direct capture by many phonons alone, into one final structure, and is the coefficient over √(3kT/m), with the density-of-states mass. It leaves out capture through excited or hydrogen-like states, other vibrations, Auger capture and light, so a real one can be far larger. The carrier is taken to be in its band, though many oxides trap holes by themselves. A host's atom between the sites, with an empty site beside it, has sometimes just swung aside by about 1 Å, with its bonds whole. A small v is a vacancy.", "notes_with_values_in_HSE06_unless_they_name_another_method": ["Some of these results are doubtful; see the notes after them."], "band_gap_eV": {"HSE06": 5.71, "DD-r²SCAN": 6.71, "HISS": 6.65, "r²SCAN": 4.44}, "level_above_valence_band_eV": {"HSE06": 5.38, "DD-r²SCAN": 6.03, "HISS": 6.18, "r²SCAN": 4.56}, "distance_between_the_minima_u½Å": {"HSE06": 1.84, "DD-r²SCAN": 1.85, "HISS": 1.89, "r²SCAN": 1.7}, "longest_move_of_an_atom_Å": {"HSE06": 0.13, "DD-r²SCAN": 0.13, "HISS": 0.13, "r²SCAN": 0.12}, "part_of_each_relaxation_energy_from_ions_beyond_the_cell_eV": 0.29, "states": [{"charge": 0, "net_spin_μB": 1, "structure_in_HSE06": "One F lies on a 4-fold site of O, with 4 Sc at 2.15 to 2.52 Å and 5 O at 2.67 to 2.77 Å.", "relaxation_energy_eV": {"HSE06": 1.0, "DD-r²SCAN": 1.03, "HISS": 1.08, "r²SCAN": 0.85}, "phonon_energy_meV": {"HSE06": 41, "DD-r²SCAN": 42, "HISS": 42, "r²SCAN": 40}, "Huang_Rhys_factor": {"HSE06": 20.0, "DD-r²SCAN": 21.0, "HISS": 22.0, "r²SCAN": 18.0}}, {"charge": -1, "net_spin_μB": 0, "structure_in_HSE06": "One F lies on a 4-fold site of O, with 4 Sc at 2.13 to 2.66 Å and 2 O at 2.65 to 2.71 Å.", "relaxation_is_a_rough_one_from_an_extended_curve_in": "r²SCAN", "relaxation_energy_eV": {"HSE06": 0.85, "DD-r²SCAN": 0.91, "HISS": 0.95, "r²SCAN": 0.61}, "phonon_energy_meV": {"HSE06": 40, "DD-r²SCAN": 41, "HISS": 42, "r²SCAN": 37}, "Huang_Rhys_factor": {"HSE06": 17.0, "DD-r²SCAN": 18.0, "HISS": 19.0, "r²SCAN": 12.0}}], "electron_capture": {"reaction": "F_O(0) + e⁻ → F_O(-1)", "centre": "neutral", "energy_released_eV": {"HSE06": 0.32, "DD-r²SCAN": 0.68, "HISS": 0.47, "r²SCAN": -0.12}, "barrier_on_the_curves_eV": {"DD-r²SCAN": 0.02, "HISS": 0.07}, "Marcus's_barrier_eV": {"HSE06": 0.1, "DD-r²SCAN": 0.02, "HISS": 0.07, "r²SCAN": 0.25}, "absorbed_light_that_frees_the_carrier_eV": {"HSE06": 1.32, "DD-r²SCAN": 1.71, "HISS": 1.55, "r²SCAN": 0.74}, "direct_multiphonon_cross_section_at_300_K_cm²": {"HSE06": 4.7e-17, "DD-r²SCAN": 8.5e-16, "HISS": 1.3e-16, "r²SCAN": 4.6e-20}, "its_range_among_the_hybrids_in_decades": 1.3, "in_HSE06": {"coupling_eV_per_u½Å": 0.013, "coupling_taken_at": "F_O(-1)", "Sommerfeld_factor_at_300_K": 1.0, "coefficient_at_300_K_cm³_per_s": 5.3e-10, "cross_section_cm²": {"150 K": 2.9e-17, "450 K": 6.9e-17}, "its_activation_energy_near_300_K_eV": 0.03}}, "hole_capture": {"reaction": "F_O(-1) + h⁺ → F_O(0)", "centre": "attractive", "energy_released_eV": {"HSE06": 5.38, "DD-r²SCAN": 6.03, "HISS": 6.18, "r²SCAN": 4.56}, "barrier_on_the_curves_eV": {"HSE06": "over 2.5", "DD-r²SCAN": "over 2.5", "HISS": "over 2.5", "r²SCAN": "over 2.5"}, "Marcus's_barrier_eV": {"HSE06": "over 2.5", "DD-r²SCAN": "over 2.5", "HISS": "over 2.5", "r²SCAN": "over 2.5"}, "emitted_light_eV": {"HSE06": 4.39, "DD-r²SCAN": 5.01, "HISS": 5.1, "r²SCAN": 3.7}, "its_width_at_0_K_eV": {"HSE06": 0.56, "DD-r²SCAN": 0.57, "HISS": 0.58, "r²SCAN": 0.53}, "doubts_on_the_cross_section": "In HSE06 the capture releases over three times its relaxation energy, where one vibration gives far too little, and other routes usually take over. An attractive centre often captures much faster through its hydrogen-like states.", "direct_multiphonon_cross_section_at_300_K_cm²": {"HSE06": "under 1e-24", "DD-r²SCAN": "under 1e-24", "HISS": "under 1e-24", "r²SCAN": "under 1e-24"}, "in_HSE06": {"coupling_eV_per_u½Å": 0.0066, "coupling_taken_at": "F_O(0)", "Sommerfeld_factor_at_300_K": 13.0}}, "agreement_between_methods": {"the_level_lies": {"in the gap's upper half": "HSE06, DD-r²SCAN and HISS", "outside the gap": "r²SCAN"}, "the_lower_barrier_on_the_curves_is": {"the electron's": "HSE06, DD-r²SCAN, HISS and r²SCAN"}, "the_electron's_capture_is": {"not inverted": "HSE06, DD-r²SCAN, HISS and r²SCAN"}, "the_hole's_capture_is": {"inverted": "HSE06, DD-r²SCAN, HISS and r²SCAN"}, "range_of_λ_among_the_hybrids_as_percent_of_its_mean": 9}, "atoms_in_HSE06": {"orbital_that_takes_the_carrier": "By Löwdin's projections at x = 0.5 and one k-point, which can make like atoms differ, it has 28% on Sc4 (mostly d), 20% on Sc7 (mostly d), 19% on Sc5 (mostly d) and 14% on Sc6 (mostly d), and 9% on the half of the atoms that is furthest from the defect.", "bonds_and_near_distances_that_change_most_Å_from_0_to_-1": ["Sc7–O6 2.231 → 2.411", "Sc5–O7 2.216 → 2.388", "Sc4–F1 2.516 → 2.659", "Sc6–O4 2.154 → 2.224", "Sc6–O5 2.155 → 2.222", "Sc6–O8 2.144 → 2.209"], "columns": "atom | place at x = 0, in Å from the defect's middle | move to x = 1, in Å | moments at x = 0 and 1, in μB | Bader charges likewise", "nearest_atoms": ["F1 | 0.00 0.00 0.00 | 0.05 0.04 -0.03 | 0.01 0.00 | -0.85 -0.85", "Sc1 | 0.90 -1.13 -1.59 | 0.01 0.00 -0.01 | 0.00 0.00 | 2.14 2.14", "Sc2 | 0.85 1.47 1.38 | -0.01 0.00 0.00 | 0.00 0.00 | 2.16 2.16", "Sc3 | -1.32 1.43 -1.18 | 0.00 -0.01 0.01 | 0.00 0.00 | 2.15 2.15", "Sc4 | -1.81 -0.84 1.53 | -0.04 -0.05 0.05 | 0.30 0.00 | 1.85 1.53", "O1 | -0.55 0.09 -2.61 | 0.00 0.00 -0.01 | 0.00 0.00 | -1.44 -1.44", "O2 | -0.56 2.65 0.36 | 0.00 0.01 0.00 | 0.00 0.00 | -1.43 -1.44", "O3 | -0.49 0.44 2.66 | 0.00 0.01 0.00 | 0.00 0.00 | -1.44 -1.45", "Sc5 | -1.31 -3.45 3.70 | -0.07 0.09 -0.07 | 0.15 0.00 | 2.08 1.96", "Sc6 | -4.04 -3.50 1.34 | 0.07 0.07 0.07 | 0.09 0.00 | 2.12 2.03", "Sc7 | -4.00 -1.14 4.08 | 0.09 -0.07 -0.06 | 0.17 0.00 | 2.07 1.94", "O4 | -3.13 -4.92 0.01 | 0.02 0.00 0.00 | 0.00 0.00 | -1.43 -1.43", "O5 | -5.37 -2.57 -0.09 | 0.00 0.02 0.00 | 0.00 0.00 | -1.43 -1.43", "O6 | -5.37 0.46 4.84 | -0.02 0.04 0.02 | 0.00 0.00 | -1.43 -1.42", "O7 | -0.55 -4.81 5.28 | 0.02 -0.02 0.04 | 0.00 0.00 | -1.43 -1.42", "O8 | -5.46 -4.82 2.25 | 0.00 0.00 0.02 | 0.00 0.00 | -1.43 -1.43"]}, "curves_in_HSE06": {"columns": "x | Q in u½Å | the cell's energy in eV above its own minimum, of F_O(0) | of F_O(-1). Brackets mark a point that the curve leaves out, as one charge's electrons are changing their state there or before it, and a dash one that wasn't obtained.", "points": ["-2.44 | -4.49 | (2.928) | –", "-1.80 | -3.32 | (1.279) | –", "-0.94 | -1.74 | (0.559) | (1.137)", "-0.45 | -0.83 | 0.137 | (0.935)", "0.00 | 0.00 | 0.000 | 0.562", "0.25 | 0.46 | 0.044 | 0.337", "0.50 | 0.92 | 0.175 | 0.156", "0.75 | 1.38 | 0.397 | 0.040", "1.00 | 1.84 | 0.709 | 0.000", "1.47 | 2.71 | 1.551 | 0.153", "1.92 | 3.54 | 2.693 | 0.614", "2.37 | 4.38 | 4.170 | 1.413", "2.84 | 5.23 | 6.050 | 2.614"]}, "host_crystal": {"primitive_cell_Å": ["4.9169 4.9169 4.9169", "4.9169 -4.9169 -4.9169", "-4.9169 4.9169 -4.9169"], "supercell_matrix": [[1, 2, 1], [-2, -1, -1], [-1, 0, 1]], "nearest_image_Å": 13.9, "means_over_directions_in_r²SCAN": {"optical_permittivity": 4.26, "static_permittivity": 15.6, "mean_longitudinal_optical_phonon_meV": 87}, "masses_of_one_band_and_valley_in_HSE06": {"electron": {"density_of_states": 1.1, "harmonic_mean": 1.1}, "hole": {"density_of_states": 6.8, "harmonic_mean": 1.6}}}, "notes_on_the_results": {"notes_with_values_in_HSE06_unless_they_name_another_method": ["In r²SCAN the level lies outside the gap, so one of the two charges would give up its carrier to a band."]}, "run_times": ["HSE06 relaxation and search for lower electronic states in our DFT code, 3 runs (160 atoms): 27 to 40 s each on one H100.", "HSE06 in our DFT code: both charges' relaxations, the points of both curves, and the searches for lower electronic states (160 atoms): 258 s on one H100.", "HSE06 relaxation of the perfect supercell, and band edges in the primitive cell, in our DFT code (160 atoms): 14 s on one H100.", "HSE06 electron–phonon couplings with the band edges in our DFT code (160 atoms): 162 s on one H100.", "DD-r²SCAN in our DFT code: both charges' relaxations, the points of both curves, and the searches for lower electronic states (160 atoms): 312 s on one H100.", "DD-r²SCAN relaxation of the perfect supercell, and band edges in the primitive cell, in our DFT code (160 atoms): 20 s on one H100.", "HISS in our DFT code: both charges' relaxations, the points of both curves, and the searches for lower electronic states (160 atoms): 299 s on one H100.", "HISS relaxation of the perfect supercell, and band edges in the primitive cell, in our DFT code (160 atoms): 27 s on one H100.", "r²SCAN in our DFT code: both charges' relaxations, the points of both curves, and the searches for lower electronic states (160 atoms): 1,501 s on 32 vCPUs (AMD EPYC 9755).", "r²SCAN relaxation of the perfect supercell, and band edges in the primitive cell, in our DFT code (160 atoms): 30 s on 32 vCPUs (Intel Xeon 6975P-C)."]}